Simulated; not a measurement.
{"formula": "Rb2InPuCl6", "space_group": "P2_1/c", "property": "magnetic ground state among collinear orders", "method": {"name": "r²SCAN+U (U = 1 eV on Pu)", "program": "dft", "known_error": "Our tests don't give its error for the magnetic order of a compound of Np or Pu, and it can choose the wrong order, or give one to a crystal that really has none."}, "notes": ["The moments are spins alone, and a site's is that within a sphere whose radius is about 0.4 of its atom's shortest bond.", "The values with spin–orbit coupling rest on a further run, with no atom moved and the spins started along c. All the others leave it out. A small change in an actinide's spin doesn't show that the coupling matters little.", "The moments on plutonium are the spins alone, without the orbital moment, which opposes the spin and is usually as large or larger. The real moments on plutonium, and their order, may be quite different, or they may vanish. With five 5f electrons plutonium's real moment is about 1 μB at most, and with six it is zero, so a larger spin here doesn't mean a larger real moment.", "This is the lowest state found from six collinear starts.", "With spin–orbit coupling a gap in r²SCAN+U is usually too narrow, so it needn't be nearer the real one than the gap without."], "caution": "Some of these results are doubtful; see the notes after them.", "structure": {"cell": {"a": 7.639, "b": 8.243, "c": 13.014, "beta": 123.16}, "sites": [["Rb", "4e", 0.2128, 0.0772, 0.7444], ["In", "2a", 0, 0, 0], ["Pu", "2d", 0.5, 0, 0.5], ["Cl", "4e", 0.1599, 0.1764, 0.4504], ["Cl", "4e", 0.2607, 0.7217, 0.4314], ["Cl", "4e", 0.3899, 0.0512, 0.2654]], "relaxed_in": "r²SCAN+U (U = 1 eV on Pu)", "starting_structure": "a calculated one from the Alexandria database"}, "values": {"magnetic_order": "ferromagnetic", "kind_of_order_is_decided_in_this_method": false, "net_moment_μB_per_formula_unit": 5.0, "magnetisation_T": 0.17, "site_moments_μB": {"Pu": 4.72}, "with_spin_orbit": {"sizes_of_spin_moments_μB": {"Pu": 4.55}, "net_spin_moment_μB_per_formula_unit": 4.85}, "without_it_on_the_same_k_points": {"sizes_of_spin_moments_μB": {"Pu": 4.72}, "net_spin_moment_μB_per_formula_unit": 5.0}}, "ground_state": {"method": "r²SCAN+U", "program": "dft", "energy_above_hull_meV_per_atom": 38}, "notes_on_the_results": {"notes": ["The magnetic order is undecided, since the lowest states are too close to rank with confidence. One of them has opposed spins and no net moment, and the values are for another. The spins lie 7.6 Å or more apart and hardly couple, so they would be paramagnetic at all but the lowest temperatures.", "The electrons with a U may settle in several states, and this is the lowest that a search found in this cell."]}}